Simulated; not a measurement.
{"formula": "Hf3IrC", "space_group": "Cmcm", "property": "Mössbauer parameters", "of": {"nucleus": "193Ir"}, "method": {"name": "r²SCAN", "program": "dft", "known_error": "These runs use's own PAW data, which differ from the ground state's."}, "notes": ["Spin–orbit coupling is left out, which can move the gradients at and beside Hf and Ir. In our tests it moved some heavy elements' by next to nothing, and Bi's in Bi₂Se₃ by over half."], "values": {"sites": {"Ir": {"isomer_shift_mm_per_s": 2.04, "quadrupole_splitting_mm_per_s": 5.37, "Vzz_1e21_V_per_m2": 32.5, "asymmetry": 0.66, "Vzz_axis": "along a"}}}, "structure": {"cell": {"a": 3.282, "b": 11.584, "c": 8.823}, "sites": [["Hf", "4c", 0, 0.0579, 0.25], ["Hf", "8f", 0, 0.3698, 0.0591], ["Ir", "4c", 0, 0.7447, 0.25], ["C", "4a", 0, 0, 0]], "relaxed_in": "r²SCAN", "starting_structure": "a calculated one from the Open Quantum Materials Database"}, "ground_state": {"method": "r²SCAN", "program": "dft", "energy_above_hull_meV_per_atom": 37, "magnetic_order": "none"}, "notes_on_the_results": {"notes": ["The parameters are for atoms at rest. Velocities are for the γ ray of 73 keV. The splitting has the sign of eQVzz, for the ground level's tabulated quadrupole moment Q of +751 mb (Stone, IAEA, INDC(NDS)-0833, 2021).", "By Löwdin's projections in the DFT code, Ir's d orbitals hold 7.94 electrons, and dxy + dx²−y² − (dxz + dyz)/2 − dz² is +0.01, with z along the axis of Vzz. These counts move charge from anions to cations, so they compare only between sites with like neighbours, and to about 0.03 electron. A positive imbalance makes Vzz more positive, but uneven p orbitals, which aren't counted, often outweigh it.", "The isomer shift is against Ir metal, from the density at the nucleus by a straight line that is fitted to the measured shifts of 7 sites. So few sites make the known error itself unsure, and five of them are complex ions, which we calculated in salts of our own choice."]}, "run_times": {"this_property": ["r²SCAN single point with electric field gradients (10 atoms, 2,430 k-points): 54 s on 16 vCPUs (Intel Xeon).", "r²SCAN single point with electric field gradients on a coarser k-mesh as a check (10 atoms, 1,176 k-points): 98 s on 4 vCPUs (Intel Xeon).", "r²SCAN single point (10 atoms, 600 k-points): 79 s on 4 vCPUs (Intel Xeon).", "Together these used 26 vCPU-minutes."]}}